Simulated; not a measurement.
{"formula": "Cu2ZrTeSeS", "space_group": "C2/m", "property": "electronic permittivity and Born charges", "method": {"name": "HSE06 perturbation theory, with the ions held, on the structure from r²SCAN", "program": "dft", "known_error": "In our tests of HSE06 on 19 crystals without moments, the electronic permittivity was typically 2% from the measured one, and at worst 35% too low."}, "notes": ["The structure's stability wasn't tested in HSE06.", "The values leave out spin–orbit coupling.", "The remaining notes are on the crystal's structure and ground state.", "r²SCAN puts Cu's and Ag's filled d levels too high, so such a compound's gap is typically 0.6 to 1.1 eV too narrow, and can close."], "caution": "Some of these results are doubtful; see the notes after them.", "structure": {"cell": {"a": 19.474, "b": 3.951, "c": 7.251, "beta": 99.82}, "sites": [["Cu", "4i", 0.0435, 0, 0.1631], ["Cu", "4i", 0.289, 0, 0.5767], ["Zr", "4i", 0.3622, 0, 0.9545], ["Te", "4i", 0.2511, 0, 0.2196], ["Se", "4i", 0.4162, 0, 0.6553], ["S", "4i", 0.0787, 0, 0.869]], "relaxed_in": "r²SCAN", "starting_structure": "a calculated one from the Open Quantum Materials Database"}, "values": {"electronic_permittivity": null, "refractive_index": null, "principal_refractive_indices": null, "birefringence": null, "reflectance_below_the_gap": null, "electronic_polarisability_Å3_per_formula_unit": null, "electronic_permittivity_tensor": null, "born_charges_e": null}, "ground_state": {"method": "r²SCAN", "program": "dft", "energy_above_hull_meV_per_atom": 33, "magnetic_order": "none"}, "notes_on_the_results": {"notes": ["The numbers that follow are only as calculated, and are too unsure to count as results. The response to a field didn't converge with the k-points of our usual mesh, and no finer one was run.", "Electronic permittivity ε∞, with the ions held: 9.82 along b, and from 7.14 to 8.09 in the plane of a and c, with a mean of 8.35. Well below the gap and above the vibrations, the mean gives a refractive index of 2.890, and the birefringence is 0.460.", "Born charges in e, as means over directions: Cu1 +0.40 (principal values +0.19, +0.24 and +0.76), Cu2 +0.72 (principal values +0.44, +0.85 and +0.87), Zr +3.87 (principal values +2.72, +3.05 and +5.84), Te −1.88 (principal values −2.52, −1.82 and −1.31), Se −1.08 (principal values −1.47, −0.89 and −0.86), S −2.03 (principal values −3.52, −1.89 and −0.67).", "Where the gap without exact exchange is narrow or closed, as it is here, HSE06's electronic permittivity can be far off."]}, "run_times": {"this_property": ["HSE06 single point (12 atoms, 36 k-points): 57 s on 16 vCPUs (Intel Xeon).", "HSE06 DFPT permittivity and Born charges with their ground state (12 atoms, 36 k-points): 17 min on 32 vCPUs (Intel Xeon).", "Together these used 9.1 vCPU-hours."]}}